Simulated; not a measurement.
{"formula": "MnScWO6", "space_group": "P4_2nm", "property": "magnetic ground state among collinear orders", "method": {"name": "r²SCAN+U (U = 1.7 eV on Mn and 3 eV on W)", "program": "dft", "known_error": "On oxides and halides with a U in our tests, it told rightly whether a magnet has a net moment or is an antiferromagnet in 158 of 184, missed measured ordered moments by 0.3 μB on average, and gave an order to 10 of 11 that really have none. Its competing phases and elements may have used one too. Put on one zero, their energies agreed within 0.13 meV per atom in nine of ten, but about one magnetic run in fifty ended in another state."}, "notes": ["The moments are spins alone, and a site's is that within a sphere whose radius is about 0.4 of its atom's shortest bond.", "A label such as O1 counts that element's sites, in the structure's order.", "The values with spin–orbit coupling rest on a further run, with no atom moved and the spins started along c. All the others leave it out.", "In our tests on oxides, the gap in r²SCAN with a U missed measured ones by 0.5 eV on average, and was about as often too wide as too narrow."], "caution": "Some of these results are doubtful; see the notes after them.", "values": {"magnetic_order": "antiferromagnetic", "kind_of_order_is_decided_in_this_method": true, "net_moment_μB_per_formula_unit": 0.0, "site_moments_μB": {"Mn": [3.37, -3.37], "O1": [0.03, -0.03]}, "with_spin_orbit": {"sizes_of_spin_moments_μB": {"Mn": 3.37}}, "without_it_on_the_same_k_points": {"sizes_of_spin_moments_μB": {"Mn": 3.37}}, "list_of_orders": [{"order": "the ground state's order (spins opposed in half of the Mn–Mn pairs at 4.74 Å and half at 5.63 Å)", "energy_meV_per_magnetic_atom": -5.0}, {"order": "parallel spins", "energy_meV_per_magnetic_atom": 0}, {"order": "spins opposed in all of the Mn–Mn pairs at 4.74 Å and half at 5.63 Å", "energy_meV_per_magnetic_atom": 0.4}, {"order": "spins opposed in none of the Mn–Mn pairs at 4.74 Å and half at 5.63 Å", "energy_meV_per_magnetic_atom": 2.8}]}, "structure": {"cell": {"a": 4.743, "c": 9.043}, "sites": [["Mn", "2a", 0, 0, 0], ["Sc", "2a", 0, 0, 0.3311], ["W", "2a", 0, 0, 0.6645], ["O", "4c", 0.1841, 0.1841, 0.834], ["O", "4c", 0.1902, 0.1902, 0.5172], ["O", "4c", 0.2065, 0.2065, 0.1619]], "relaxed_in": "r²SCAN+U (U = 1.7 eV on Mn and 3 eV on W)", "starting_structure": "a calculated one from the Alexandria database"}, "ground_state": {"method": "r²SCAN+U", "program": "dft", "energy_above_hull_meV_per_atom": 34}, "notes_on_the_results": {"notes": ["By their coarse meshes of k-points, the list's energies can be several meV off.", "Spins are opposed in half of the Mn–Mn pairs at 4.74 Å and in half at 5.63 Å. The spins form (100) layers 2.4 Å apart, two up and two down.", "This is the lowest state found from seven collinear starts. The list's distances and energies, per Mn, are from rougher runs with fewer k-points, on the structure relaxed from parallel spins. With the full k-points, and relaxed only where that promised a gain, this state lies 5.0 meV per Mn below parallel spins. Relaxing this order promised next to no gain, so its structure is the one to which the parallel start relaxed. The list leaves out further states, from +5.7 up.", "The electrons with a U may settle in several states, and this is the lowest that a search found in this cell."]}}